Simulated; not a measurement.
{"formula": "Ti3SiC2", "space_group": "P6_3/mmc", "property": "relaxed structure and ground state", "method": {"name": "SCAN", "program": "VASP 6.6.1", "in_general": "The crystal is relaxed with density functional theory in VASP, a plane-wave PAW code, using SCAN, a meta-GGA functional, with spin. DFT starts from a learned potential's guess (PET-MAD or PET-OMat) where that lies near the starting structure, and from the starting structure too where the guess goes far. A few collinear magnetic orders are tried wherever a moment survives, and the relaxation keeps the starting symmetry unless such an order lowers it. All this is at 0 K, for perfectly ordered crystals, without zero-point energy, spin–orbit coupling, a Hubbard U or long-range dispersion forces. VASP gives the energies, forces and stresses, and our own optimiser moves the atoms and the cell, with the stress corrected for the finite cutoff."}, "values": {"volume_Å3_per_atom": 11.93, "density_g_per_cm3": 4.54, "formation_energy_eV_per_atom": -0.927, "band_gap_eV": 0.0, "magnetic_order": "none"}, "structure": {"cell": {"a": 3.06, "c": 17.654}, "sites": [["Ti", "2a", 0, 0, 0], ["Ti", "4f", "1/3", "2/3", 0.135], ["Si", "2b", 0, 0, 0.25], ["C", "4f", "1/3", "2/3", 0.5724]], "relaxed_in": "SCAN", "starting_structure": "a measured one from the Crystallography Open Database", "before_relaxation": {"space_group": "P6_3/mmc", "cell": {"a": 3.058, "c": 17.623}, "sites": [["Ti", "2a", 0, 0, 0], ["Ti", "4f", "1/3", "2/3", 0.1355], ["Si", "2b", 0, 0, 0.25], ["C", "4f", "1/3", "2/3", 0.5722]]}}, "measured": ["Measured at an unlisted temperature: a = 3.058 Å and c = 17.623 Å (Kisi et al., Journal of Physics and Chemistry of Solids, 1998; COD 9009647). The relaxed volume is 0.3% larger. In the measured cell, the relaxed fractional coordinates put every atom within 0.01 Å of its measured place."], "notes_on_the_results": {"notes": ["Relaxed Ti₃SiC₂: space group P6_3/mmc, 12 atoms in the primitive cell, 11.93 Å³ per atom, 4.54 g/cm³", "Neighbours: Ti1 has 6 C at 2.18 Å and 12 Ti (6 at 2.97 and 6 at 3.06 Å) [TiC₆ octahedron]. Ti2 has 3 C at 2.08 Å, 3 Si at 2.69 Å and 9 Ti (3 at 2.97 and 6 at 3.06 Å). Si has 6 Ti at 2.69 Å. C has 6 Ti (3 at 2.08 and 3 at 2.18 Å) [CTi₆ octahedron, angles 88 to 94°]. The shortest Si–Si distance is 3.06 Å.", "Formation energy: −0.927 eV per atom, from ω-Ti (space group P6/mmm, ferrimagnetic in SCAN, unlike the real metal; SCAN puts this form 27 meV per atom lower than hcp Ti), Si (space group Fd-3m) and graphite (space group P6_3/mmc).", "Magnetism: no moments. No lower state came from starting with parallel spins.", "Band gap (SCAN): none, so it is a metal. The density of states at the Fermi level, averaged over about 0.1 eV, is 0.31 per eV per atom."]}, "run_times": {"this_calculation": ["VASP, SCAN single point, 4 runs (12 atoms): from 76 s (36 k-points, spin-polarised, light settings) to 5.3 min (242 k-points, spin-polarised, light settings) on 4 vCPUs (AMD EPYC), summing to 13 min.", "The learned potential PET-OMat, finite-difference Hessian to precondition DFT's relaxation, 2 runs (12 atoms): 7 to 13 s each on 4 vCPUs.", "VASP, SCAN relaxation, 2 runs (12 atoms, 3 steps): 3.3 min (507 k-points) and 3.4 min (200 k-points) on 16 vCPUs (AMD EPYC).", "VASP, SCAN single point with band energies (12 atoms, 507 k-points, bands at 90 k-points): 2.8 min on 16 vCPUs (AMD EPYC).", "Together these used 3.4 vCPU-hours."]}}